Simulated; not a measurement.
{"material": "amorphous SiO₂/largely crystalline HfO₂ with an oxide layer of 75% U and 25% B", "family": "dipole layers between amorphous silica and largely crystalline hafnia", "design": {"dopant": "U", "codopant": "B", "share": 25}, "added_cations_1e14_per_cm2": {"B": 1.81, "U": 5.44}, "method": "Learned potentials made this structure. NEP89 quenched the two films, and PET-MAD relaxed them, and then, with every mass set to 25 u, melted the middle of the stack at 5000 K, held it at 3200 K for 4.5 ps, cooled it to 1400 K in 9 ps and then to 100 K, and relaxed it. r²SCAN at 500 eV (PAW, Γ point, dipole correction) then relaxed it for up to 12 steps, towards 0.12 eV/Å. Atoms tagged 0 stayed where the potentials put them, and those tagged 2 moved as one body. The undoped stacks' and crystalline oxides' values were calculated beforehand in the DFT code, with the same PAW files. A threshold shift is the vacuum step of a blank, which is the same stack with a layer of HfO₂, less this stack's.", "check_against_measurements": "This method missed its check: for six elements, differences between mean shifts were 0.32 V off, where 0.25 was allowed and predicting no change gives 0.44. That supports a large change's direction, and not its size. The other quantities are unchecked. No measured shift was compared for B. No measured shift was compared for U.", "limits": "There is no silicon channel, gate metal or fixed charge, and the layer was put at the interface by hand. The potentials have no explicit long-range electrostatics. PET-MAD's energies favour large dipoles more than r²SCAN's do, so it probably exaggerates differences between layers. The slab's free faces can set its gap. The melt's height is fixed by an assumed volume for each oxide, which the added thickness mostly repeats.", "note": "This is one small glass. Its step scatters from glass to glass by 0.6 to 1.2 V, depending on the layer, so only the mean of many is a prediction. A state's shares are as the DFT code divides it among the atoms, and another division would give other shares.", "zero_of_the_shifts": "The blank only adds HfO₂ to HfO₂, which should shift nothing, yet its vacuum step lies 0.26 ± 0.05 V from that of the stack with no layer, for an unknown cause. So the zero of these shifts is unsure by about that much, and those from the blank were mostly more negative than the measured ones.", "threshold_shift_of_all_cells_V": {"mean": -0.336, "standard_error": 0.064, "cells": 117, "mean_from_the_stack_with_no_layer": -0.076}, "r2SCAN": {"vacuum_step_hafnia_less_silica_eV": -2.449, "slab_gap_eV": 0.852, "highest_filled_state_shares": {"O": 0.62, "Si": 0.01, "Hf": 0.0, "U": 0.36, "B": 0.0}, "lowest_empty_state_shares": {"O": 0.12, "Si": 0.0, "Hf": 0.01, "U": 0.87, "B": 0.0}, "threshold_shift_V": 1.153, "largest_force_left_eV_per_angstrom": 0.411, "dopants": {"B": {"effective_coordination_number": 2.93, "oxygen_bond_angstrom": 1.387, "share_of_its_oxygens_on_Si": 0.33, "share_of_its_oxygens_on_Hf": 0.67}, "U": {"effective_coordination_number": 4.07, "oxygen_bond_angstrom": 1.98, "share_of_its_oxygens_on_Si": 0.08, "share_of_its_oxygens_on_Hf": 0.68}}, "Si_O_Si_bridges": 43, "oxygens_on_one_Si": 10, "O_O_bonds": 0}, "structure_from_the_learned_potentials": {"cell_angstrom": [10.5, 10.5, 30.0], "elements": "O O Si O O O O Si O O O Si O O O Si O Si Si O O O O O O O Si O Si Si O O O Si O O Si O Si O Si O O O O Si O O Si O Si O O O O Si O O Si O O Si Si O O Si Si O Si Si O O O O Hf O O O O O O O O O Hf Hf O Hf Hf O O Hf O Hf O O O Hf O Hf Hf O O O O O O Hf Hf O O O Hf Hf O O Hf O Hf O O Hf O O O Hf O O O O Hf Hf O Hf O O O Hf O O O O Hf Hf O O O U O O O U O O O B O O U U O B O O O O O O O O O U U", "tags": "10001001100001100100101100100110101011111001100111110011100001001111001122121112221222121112211211212121222122111212121122221221111222112111212111111111111111111111111111111", "positions_angstrom": [[4.093, 8.575, 10.223], [10.329, 9.98, 5.472], [3.38, 1.358, 6.175], [6.757, 5.049, 8.369], [0.902, 9.489, 9.871], [6.169, 8.656, 5.671], [4.841, 9.188, 7.854], [3.081, 0.098, 13.234], [3.392, 0.942, 16.28], [3.032, 5.545, 5.246], [8.821, 7.913, 5.548], [7.364, 7.682, 6.215], [7.902, 3.769, 6.4], [7.955, 7.424, 10.478], [2.931, 2.392, 10.413], [0.332, 0.782, 6.29], [10.494, 8.426, 7.58], [4.019, 2.118, 9.233], [10.331, 9.633, 8.669], [9.469, 2.91, 8.396], [9.063, 4.641, 10.446], [4.723, 3.605, 8.996], [4.733, 6.051, 9.92], [6.475, 9.37, 9.785], [10.488, 4.592, 6.692], [1.016, 7.548, 5.281], [10.108, 3.633, 9.72], [3.54, 8.05, 5.909], [9.413, 3.357, 6.835], [4.424, 7.208, 11.03], [0.811, 5.658, 12.876], [0.295, 0.471, 7.894], [10.456, 2.5, 10.789], [10.304, 8.426, 5.95], [3.119, 6.849, 11.932], [1.853, 0.997, 5.854], [1.067, 9.534, 11.47], [5.745, 7.366, 11.969], [3.278, 2.654, 11.994], [7.865, 5.812, 12.517], [1.453, 4.326, 13.561], [9.912, 2.078, 5.968], [6.963, 6.157, 5.911], [6.489, 4.347, 10.859], [0.841, 4.573, 9.163], [3.625, 4.202, 6.013], [1.872, 6.428, 7.412], [2.635, 9.792, 11.908], [7.696, 8.491, 9.287], [4.758, 0.731, 9.723], [5.673, 4.78, 9.554], [0.134, 0.081, 12.221], [3.558, 1.579, 7.782], [3.666, 2.724, 5.323], [4.849, 2.517, 12.199], [4.962, 9.658, 9.393], [6.819, 0.586, 11.835], [4.324, 0.111, 5.708], [2.386, 6.914, 5.928], [5.187, 4.408, 6.38], [7.48, 7.823, 7.814], [7.385, 7.295, 12.022], [4.714, 9.126, 6.252], [2.556, 3.998, 7.236], [0.726, 8.049, 12.023], [1.698, 6.981, 12.709], [7.929, 4.478, 11.588], [2.668, 4.036, 12.519], [6.7, 4.818, 6.757], [1.29, 4.928, 7.648], [2.027, 7.405, 14.288], [8.854, 9.615, 9.233], [6.474, 5.689, 24.689], [1.224, 8.443, 22.928], [4.885, 5.786, 20.54], [1.215, 5.715, 22.737], [10.221, 9.711, 21.079], [9.806, 7.086, 20.733], [2.526, 1.585, 13.0], [4.728, 8.445, 22.917], [4.726, 0.47, 22.732], [6.474, 0.439, 24.684], [5.947, 9.904, 20.907], [2.971, 5.69, 24.683], [9.976, 9.563, 23.226], [8.222, 1.726, 24.322], [2.971, 5.128, 20.959], [8.222, 6.975, 24.319], [8.145, 5.914, 20.637], [10.296, 2.015, 20.805], [8.676, 1.967, 18.565], [4.724, 1.728, 24.315], [4.722, 3.193, 22.926], [1.11, 5.917, 20.604], [5.22, 9.183, 17.83], [9.973, 8.127, 24.754], [2.786, 6.762, 17.366], [6.542, 3.576, 18.665], [6.471, 8.13, 24.741], [2.989, 8.856, 19.086], [4.723, 6.98, 24.31], [4.645, 3.003, 19.672], [6.471, 2.88, 24.75], [0.814, 10.089, 18.831], [1.219, 3.19, 22.926], [9.971, 5.686, 24.689], [8.23, 8.44, 22.928], [1.174, 0.674, 20.601], [9.969, 4.31, 23.219], [9.97, 2.878, 24.746], [1.461, 7.682, 19.633], [9.989, 4.572, 21.053], [8.379, 9.449, 14.654], [2.97, 4.311, 23.219], [6.512, 7.105, 20.917], [2.977, 8.129, 24.74], [4.834, 9.948, 15.968], [9.977, 0.437, 24.698], [10.145, 3.244, 19.344], [3.745, 0.574, 18.883], [2.971, 2.879, 24.746], [2.976, 9.562, 23.215], [8.229, 0.464, 22.741], [4.725, 5.715, 22.733], [6.146, 2.529, 14.72], [1.222, 1.726, 24.318], [2.978, 0.438, 24.683], [2.305, 9.18, 17.052], [0.857, 4.904, 18.879], [2.949, 1.806, 21.166], [9.87, 1.881, 12.598], [6.474, 4.311, 23.22], [8.22, 3.186, 22.926], [1.22, 6.977, 24.318], [6.553, 4.466, 21.045], [7.968, 8.401, 13.035], [8.221, 5.714, 22.737], [9.909, 8.645, 19.434], [4.39, 7.638, 19.75], [2.912, 9.754, 20.938], [1.219, 0.468, 22.737], [0.477, 1.688, 16.03], [6.48, 9.562, 23.215], [6.336, 8.606, 19.436], [0.352, 3.172, 13.653], [10.056, 9.572, 15.82], [5.408, 2.578, 17.319], [1.17, 0.117, 16.512], [6.68, 10.144, 15.372], [8.152, 3.104, 12.433], [8.452, 4.678, 18.97], [3.455, 2.439, 17.844], [8.6, 0.808, 13.864], [3.006, 4.174, 17.326], [8.056, 7.571, 15.805], [7.889, 0.98, 19.142], [7.998, 7.484, 18.943], [4.591, 0.103, 13.776], [8.453, 6.151, 17.065], [1.418, 5.742, 16.777], [6.711, 1.57, 19.657], [2.817, 8.445, 14.665], [2.264, 9.763, 14.443], [1.457, 2.183, 18.714], [8.088, 10.104, 19.13], [7.263, 4.722, 16.735], [10.254, 4.922, 16.349], [5.632, 5.311, 18.767], [10.132, 7.196, 17.575], [2.025, 4.736, 15.017], [4.05, 8.321, 15.159], [4.718, 1.169, 20.707], [6.438, 1.552, 13.269]]}, "structure_after_r2SCAN": {"cell_angstrom": [10.5, 10.5, 30.0], "elements": "O O Si O O O O Si O O O Si O O O Si O Si Si O O O O O O O Si O Si Si O O O Si O O Si O Si O Si O O O O Si O O Si O Si O O O O Si O O Si O O Si Si O O Si Si O Si Si O O O O Hf O O O O O O O O O Hf Hf O Hf Hf O O Hf O Hf O O O Hf O Hf Hf O O O O O O Hf Hf O O O Hf Hf O O Hf O Hf O O Hf O O O Hf O O O O Hf Hf O Hf O O O Hf O O O O Hf Hf O O O U O O O U O O O B O O U U O B O O O O O O O O O U U", "tags": "10001001100001100100101100100110101011111001100111110011100001001111001122121112221222121112211211212121222122111212121122221221111222112111212111111111111111111111111111111", "positions_angstrom": [[4.109, 8.546, 10.228], [10.329, 9.98, 5.472], [3.38, 1.358, 6.175], [6.757, 5.049, 8.369], [0.861, 9.451, 9.899], [6.169, 8.656, 5.671], [4.841, 9.188, 7.854], [3.181, 0.119, 13.131], [3.534, 1.243, 16.008], [3.032, 5.545, 5.246], [8.821, 7.913, 5.548], [7.364, 7.682, 6.215], [7.902, 3.769, 6.4], [8.014, 7.461, 10.458], [2.864, 2.341, 10.33], [0.332, 0.782, 6.29], [10.494, 8.426, 7.58], [4.03, 2.106, 9.214], [10.331, 9.633, 8.669], [9.469, 2.91, 8.396], [9.119, 4.676, 10.43], [4.723, 3.605, 8.996], [4.748, 6.018, 10.003], [6.47, 9.351, 9.797], [10.488, 4.592, 6.692], [1.016, 7.548, 5.281], [10.129, 3.636, 9.697], [3.54, 8.05, 5.909], [9.413, 3.357, 6.835], [4.484, 7.218, 11.071], [0.892, 5.692, 12.973], [0.295, 0.471, 7.894], [10.47, 2.503, 10.776], [10.304, 8.426, 5.95], [3.223, 6.908, 12.081], [1.853, 0.997, 5.854], [1.099, 9.56, 11.478], [5.816, 7.424, 11.978], [3.28, 2.648, 11.87], [7.924, 5.879, 12.488], [1.545, 4.292, 13.474], [9.912, 2.078, 5.968], [6.963, 6.157, 5.911], [6.548, 4.346, 10.853], [0.869, 4.564, 9.166], [3.625, 4.202, 6.013], [1.872, 6.428, 7.412], [2.684, 9.874, 11.801], [7.705, 8.514, 9.265], [4.758, 0.716, 9.721], [5.69, 4.767, 9.561], [0.178, 0.094, 12.268], [3.558, 1.579, 7.782], [3.666, 2.724, 5.323], [4.859, 2.538, 11.982], [4.964, 9.643, 9.389], [7.062, 0.798, 11.591], [4.324, 0.111, 5.708], [2.386, 6.914, 5.928], [5.187, 4.408, 6.38], [7.48, 7.823, 7.814], [7.453, 7.367, 11.997], [4.714, 9.126, 6.252], [2.556, 3.998, 7.236], [0.828, 8.095, 12.132], [1.78, 7.011, 12.799], [7.984, 4.545, 11.564], [2.682, 4.051, 12.356], [6.7, 4.818, 6.757], [1.29, 4.928, 7.648], [2.066, 7.392, 14.436], [8.838, 9.658, 9.194], [6.762, 5.662, 24.414], [1.511, 8.416, 22.653], [5.156, 5.614, 20.251], [1.503, 5.688, 22.462], [10.468, 9.678, 20.822], [10.052, 7.068, 20.486], [2.621, 1.616, 12.981], [5.015, 8.418, 22.642], [5.014, 0.443, 22.457], [6.762, 0.412, 24.409], [6.158, 9.88, 20.569], [3.259, 5.664, 24.408], [10.264, 9.536, 22.951], [8.51, 1.699, 24.046], [3.224, 5.063, 20.72], [8.51, 6.948, 24.044], [8.396, 5.914, 20.374], [10.797, 2.053, 20.364], [8.88, 2.034, 18.352], [5.011, 1.701, 24.04], [5.01, 3.167, 22.651], [1.376, 5.914, 20.364], [5.276, 9.083, 17.692], [10.261, 8.101, 24.478], [2.895, 7.05, 17.214], [6.923, 3.572, 18.435], [6.759, 8.103, 24.466], [3.273, 8.698, 18.73], [5.011, 6.953, 24.035], [4.962, 3.244, 19.396], [6.759, 2.853, 24.475], [0.992, 10.106, 18.546], [1.507, 3.164, 22.651], [10.258, 5.659, 24.414], [8.517, 8.413, 22.653], [1.43, 0.509, 20.374], [10.256, 4.283, 22.944], [10.258, 2.851, 24.471], [1.693, 7.699, 19.451], [10.282, 4.544, 20.757], [8.5, 9.518, 14.611], [3.258, 4.284, 22.944], [6.744, 7.054, 20.707], [3.265, 8.102, 24.465], [4.88, 10.017, 15.82], [10.265, 0.41, 24.423], [10.482, 3.292, 18.964], [4.219, 0.814, 18.54], [3.259, 2.852, 24.471], [3.264, 9.535, 22.94], [8.517, 0.437, 22.466], [5.012, 5.688, 22.458], [6.068, 2.536, 14.514], [1.51, 1.699, 24.043], [3.266, 0.411, 24.408], [2.745, 9.534, 16.873], [1.2, 4.936, 18.605], [3.226, 1.816, 20.827], [9.891, 1.905, 12.562], [6.761, 4.284, 22.945], [8.508, 3.16, 22.651], [1.508, 6.95, 24.042], [6.897, 4.398, 20.784], [8.046, 8.492, 12.994], [8.509, 5.687, 22.462], [10.12, 8.592, 19.137], [4.604, 7.46, 19.538], [3.247, 9.79, 20.541], [1.507, 0.441, 22.462], [0.371, 1.696, 15.772], [6.768, 9.536, 22.94], [6.507, 8.47, 19.2], [0.427, 3.175, 13.596], [10.23, 9.661, 15.789], [5.733, 2.714, 17.047], [1.32, 0.319, 16.362], [6.781, 10.034, 15.412], [8.231, 3.205, 12.461], [8.83, 4.703, 18.674], [3.798, 2.704, 17.505], [8.587, 0.861, 13.84], [3.459, 4.58, 17.242], [8.308, 7.524, 15.628], [8.132, 0.972, 18.886], [8.258, 7.497, 18.703], [4.703, 0.095, 13.652], [8.689, 6.092, 16.838], [1.704, 5.811, 16.533], [6.941, 1.552, 19.405], [2.934, 8.46, 14.632], [2.388, 9.761, 14.347], [1.769, 2.288, 17.995], [8.355, 10.122, 18.853], [7.618, 4.603, 16.464], [10.534, 4.922, 16.17], [6.23, 5.439, 18.527], [10.411, 7.185, 17.379], [2.266, 4.593, 14.918], [4.202, 8.337, 15.007], [4.969, 1.162, 20.382], [6.5, 1.629, 13.056]]}, "run_times": ["melt and quench of 2 cells with the learned potential PET-MAD, 64 runs (173 atoms): 2,401 to 6,276 s each on 4 vCPUs (AMD EPYC, Intel Xeon).", "r²SCAN relaxation, 126 runs (173 atoms): 574 to 7,458 s each on 16 vCPUs (AMD EPYC, Intel Xeon).", "HSE06 single point, 4 runs (173 atoms): 693 to 2,666 s each on 16 vCPUs (AMD EPYC, Intel Xeon)."]}